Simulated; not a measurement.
{"material": "amorphous SiO₂/largely crystalline HfO₂ with an oxide layer of 75% In and 25% Ho", "family": "dipole layers between amorphous silica and largely crystalline hafnia", "design": {"dopant": "Ho", "codopant": "In", "share": 75}, "added_cations_1e14_per_cm2": {"Ho": 1.81, "In": 5.44}, "method": "Learned potentials made this structure. NEP89 quenched the two films, and PET-MAD relaxed them, and then, with every mass set to 25 u, melted the middle of the stack at 5000 K, held it at 3200 K for 4.5 ps, cooled it to 1400 K in 9 ps and then to 100 K, and relaxed it. r²SCAN in our DFT code at 500 eV (PAW, Γ point, dipole correction) then relaxed it for up to 12 steps, towards 0.12 eV/Å. Atoms tagged 0 stayed where the potentials put them, and those tagged 2 moved as one body. The undoped stacks' and crystalline oxides' values were calculated beforehand in our DFT code, with the same PAW files. A threshold shift is the vacuum step of a blank, which is the same stack with a layer of HfO₂, less this stack's. The learned potential is poor for open 4f shells, so it melted Y in place of Ho, and only the DFT relaxation tells the two apart. There Ho is trivalent, with its 4f electrons held in the core, so their levels are left out of the gap.", "check_against_measurements": "This method missed its check: for six elements, differences between mean shifts were 0.32 V off, where 0.25 was allowed and predicting no change gives 0.44. That supports a large change's direction, and not its size. The other quantities are unchecked. No measured shift was compared for Ho. No measured shift was compared for In.", "limits": "There is no silicon channel, gate metal or fixed charge, and the layer was put at the interface by hand. The potentials have no explicit long-range electrostatics. PET-MAD's energies favour large dipoles more than r²SCAN's do, so it probably exaggerates differences between layers. The slab's free faces can set its gap. The melt's height is fixed by an assumed volume for each oxide, which the added thickness mostly repeats.", "note": "This is one small glass. Its step scatters from glass to glass by 0.6 to 1.2 V, depending on the layer, so only the mean of many is a prediction. A state's shares are as our DFT code divides it among the atoms, and another division would give other shares.", "caution": "Some of these results are doubtful; see the notes after them.", "zero_of_the_shifts": "The blank only adds HfO₂ to HfO₂, which should shift nothing, yet its vacuum step lies 0.26 ± 0.05 V from that of the stack with no layer, for an unknown cause. So the zero of these shifts is unsure by about that much, and those from the blank were mostly more negative than the measured ones. This layer's mean shift is negative from the blank and positive from the stack with no layer, so the calculation doesn't show which way it moves a threshold.", "threshold_shift_of_all_cells_V": {"mean": -0.193, "standard_error": 0.067, "cells": 126, "mean_from_the_stack_with_no_layer": 0.059}, "r2SCAN": {"vacuum_step_hafnia_less_silica_eV": -0.211, "slab_gap_eV": 3.3, "highest_filled_state_shares": {"O": 0.96, "Si": 0.0, "Hf": 0.04, "In": 0.0, "Ho": 0.0}, "lowest_empty_state_shares": {"O": 0.57, "Si": 0.05, "Hf": 0.04, "In": 0.33, "Ho": 0.01}, "threshold_shift_V": -1.206, "largest_force_left_eV_per_angstrom": 0.359, "dopants": {"Ho": {"effective_coordination_number": 5.5, "oxygen_bond_angstrom": 2.248, "share_of_its_oxygens_on_Si": 0.75, "share_of_its_oxygens_on_Hf": 0.67}, "In": {"effective_coordination_number": 4.66, "oxygen_bond_angstrom": 2.136, "share_of_its_oxygens_on_Si": 0.65, "share_of_its_oxygens_on_Hf": 0.57}}, "Si_O_Si_bridges": 37, "oxygens_on_one_Si": 23, "O_O_bonds": 0}, "structure_from_the_learned_potentials": {"cell_angstrom": [10.5, 10.5, 29.0], "elements": "O O O O O O Si O O O O O Si Si O O Si O O Si O O Si Si O O O Si O Si Si O O O O O Si O O O Si O O Si Si Si O Si Si Si Si Si O O Si Si O O O O O Si O O Si O O O O O O O Hf O Hf Hf O Hf Hf Hf O Hf O O O O O O O Hf Hf O Hf Hf O O O O Hf O O O Hf O O O O Hf O O O O O Hf O O O Hf Hf Hf O Hf O O O Hf Hf O O O O O O O O O O Hf Hf O O O Hf O In O O In O O In O O O O O In O O Ho Ho In O In", "tags": "11011101000011110100001111110101011001101010001011111001111110011000000121112121222212212121211121221121211211122111211112222122112212222121112211111111111111111111", "positions_angstrom": [[7.303, 4.256, 11.023], [3.434, 9.923, 12.489], [5.738, 10.232, 6.216], [3.974, 5.471, 12.982], [1.573, 5.778, 11.574], [4.421, 1.093, 10.61], [6.43, 6.566, 7.445], [9.698, 6.815, 11.248], [1.25, 0.537, 7.33], [0.655, 1.933, 5.209], [3.642, 8.702, 6.655], [6.142, 5.999, 8.966], [8.708, 2.088, 13.801], [4.831, 6.436, 9.941], [10.08, 1.244, 8.969], [5.986, 10.45, 12.393], [0.728, 7.141, 7.846], [2.279, 1.983, 9.312], [9.621, 7.134, 5.299], [8.644, 1.46, 8.184], [10.139, 5.967, 7.603], [3.02, 0.403, 5.537], [3.063, 5.018, 11.763], [4.052, 1.15, 16.936], [5.364, 9.888, 14.912], [3.098, 1.965, 18.036], [1.378, 8.343, 11.782], [8.137, 5.324, 17.855], [0.461, 9.756, 5.104], [6.562, 10.364, 13.908], [0.999, 1.764, 8.366], [3.856, 5.18, 10.357], [2.16, 6.698, 7.193], [1.019, 7.314, 9.414], [8.374, 2.114, 12.157], [4.944, 6.432, 6.73], [1.363, 0.512, 5.713], [7.839, 2.286, 9.35], [1.253, 9.497, 14.437], [7.773, 0.113, 7.958], [3.333, 0.746, 9.481], [8.379, 9.39, 5.787], [7.42, 6.694, 13.119], [7.14, 9.61, 6.844], [4.124, 10.233, 6.594], [3.674, 7.267, 7.365], [8.622, 2.606, 15.565], [10.28, 2.947, 6.194], [0.719, 7.095, 10.981], [0.742, 0.491, 13.943], [1.993, 9.81, 11.635], [8.289, 3.029, 10.765], [9.801, 3.613, 10.477], [0.056, 8.493, 7.25], [9.87, 8.713, 5.797], [4.566, 0.679, 12.168], [1.076, 0.471, 12.305], [9.355, 7.392, 14.918], [2.448, 3.565, 12.222], [1.451, 1.762, 14.65], [0.177, 10.283, 16.744], [9.252, 5.818, 6.247], [8.962, 2.128, 6.732], [5.556, 7.072, 11.19], [7.911, 7.67, 14.329], [9.746, 4.379, 5.603], [3.961, 7.389, 8.96], [6.796, 8.162, 7.508], [7.65, 5.815, 6.652], [4.055, 0.388, 8.087], [0.745, 3.134, 7.509], [2.397, 10.053, 10.089], [5.166, 6.684, 22.366], [8.048, 9.392, 19.832], [5.622, 5.886, 14.05], [0.876, 5.975, 18.52], [5.165, 2.8, 23.839], [6.964, 7.556, 19.825], [3.416, 4.096, 23.469], [2.981, 3.437, 19.508], [1.666, 2.801, 23.842], [6.917, 9.348, 23.467], [10.416, 0.318, 22.081], [6.916, 2.847, 21.885], [7.143, 1.355, 14.319], [5.168, 8.053, 23.837], [5.166, 10.493, 23.891], [4.596, 2.246, 15.881], [3.414, 2.846, 21.884], [3.252, 5.932, 16.366], [3.416, 9.347, 23.467], [7.594, 9.902, 17.215], [6.914, 4.097, 23.469], [10.295, 2.492, 19.717], [2.931, 0.09, 16.391], [2.66, 4.931, 18.102], [3.416, 0.319, 22.077], [5.542, 1.382, 20.217], [8.664, 6.683, 22.367], [10.419, 8.097, 21.881], [10.373, 7.842, 18.328], [7.194, 4.563, 16.82], [10.416, 9.344, 23.468], [1.678, 1.774, 20.114], [3.417, 5.569, 22.08], [6.674, 7.229, 15.325], [7.109, 2.044, 18.022], [1.666, 6.683, 22.365], [1.853, 6.897, 20.087], [1.453, 6.804, 16.65], [4.798, 4.824, 15.604], [8.666, 8.052, 23.838], [8.666, 10.494, 23.896], [6.675, 0.226, 19.004], [2.454, 9.505, 19.097], [4.051, 7.289, 17.744], [10.417, 2.844, 21.887], [6.449, 3.22, 15.661], [9.936, 8.829, 19.938], [3.609, 7.948, 19.587], [8.078, 4.521, 19.284], [5.167, 1.434, 22.366], [3.417, 8.096, 21.882], [1.666, 5.242, 23.892], [5.166, 5.243, 23.894], [6.687, 3.127, 19.762], [1.666, 1.433, 22.369], [8.667, 2.802, 23.842], [7.437, 6.812, 18.013], [4.88, 3.907, 19.554], [8.662, 5.242, 23.895], [6.914, 5.569, 22.079], [8.836, 6.994, 20.347], [6.92, 8.097, 21.881], [1.666, 8.051, 23.836], [6.918, 0.321, 22.079], [1.667, 10.492, 23.894], [1.54, 0.432, 18.157], [10.415, 4.097, 23.471], [4.333, 1.822, 13.217], [5.17, 6.73, 20.317], [0.879, 4.218, 19.646], [8.668, 1.434, 22.37], [10.414, 5.569, 22.081], [3.123, 3.01, 14.328], [0.006, 2.313, 17.651], [9.73, 5.21, 17.369], [3.325, 9.305, 14.666], [1.988, 4.411, 15.377], [5.588, 8.946, 19.174], [0.088, 3.614, 15.849], [9.847, 3.439, 13.762], [9.648, 0.742, 14.088], [6.626, 4.17, 13.997], [10.362, 0.226, 19.308], [8.469, 1.806, 20.263], [8.91, 0.936, 16.889], [7.73, 9.249, 13.953], [5.166, 0.236, 17.578], [5.788, 8.565, 16.805], [7.635, 6.285, 11.002], [0.418, 3.838, 12.077], [3.968, 7.382, 15.039], [0.111, 8.323, 16.163]]}, "structure_after_r2SCAN": {"cell_angstrom": [10.5, 10.5, 29.0], "elements": "O O O O O O Si O O O O O Si Si O O Si O O Si O O Si Si O O O Si O Si Si O O O O O Si O O O Si O O Si Si Si O Si Si Si Si Si O O Si Si O O O O O Si O O Si O O O O O O O Hf O Hf Hf O Hf Hf Hf O Hf O O O O O O O Hf Hf O Hf Hf O O O O Hf O O O Hf O O O O Hf O O O O O Hf O O O Hf Hf Hf O Hf O O O Hf Hf O O O O O O O O O O Hf Hf O O O Hf O In O O In O O In O O O O O In O O Ho Ho In O In", "tags": "11011101000011110100001111110101011001101010001011111001111110011000000121112121222212212121211121221121211211122111211112222122112212222121112211111111111111111111", "positions_angstrom": [[6.884, 4.163, 10.918], [3.449, 10.011, 12.402], [5.738, 10.232, 6.216], [3.868, 5.02, 12.862], [1.61, 5.785, 11.459], [4.443, 1.152, 10.518], [6.43, 6.566, 7.445], [9.737, 6.785, 11.254], [1.25, 0.537, 7.33], [0.655, 1.933, 5.209], [3.642, 8.702, 6.655], [6.142, 5.999, 8.966], [8.738, 2.24, 13.692], [4.79, 6.34, 9.924], [10.073, 1.311, 9.002], [6.004, 10.55, 12.274], [0.728, 7.141, 7.846], [2.284, 2.005, 9.275], [9.621, 7.134, 5.299], [8.644, 1.46, 8.184], [10.139, 5.967, 7.603], [3.02, 0.403, 5.537], [2.977, 4.817, 11.546], [4.162, 1.359, 16.707], [5.412, 10.019, 14.785], [3.211, 2.187, 17.8], [1.424, 8.359, 11.758], [8.181, 5.621, 17.606], [0.461, 9.756, 5.104], [6.604, 10.515, 13.784], [0.999, 1.764, 8.366], [3.801, 5.073, 10.169], [2.16, 6.698, 7.193], [1.011, 7.371, 9.396], [8.418, 2.235, 12.026], [4.944, 6.432, 6.73], [1.363, 0.512, 5.713], [7.75, 2.268, 9.277], [1.287, 9.65, 14.311], [7.773, 0.113, 7.958], [3.324, 0.766, 9.455], [8.379, 9.39, 5.787], [7.456, 6.902, 12.853], [7.14, 9.61, 6.844], [4.124, 10.233, 6.594], [3.674, 7.267, 7.365], [8.626, 2.824, 15.387], [10.28, 2.947, 6.194], [0.745, 7.12, 10.966], [0.791, 0.649, 13.812], [1.995, 9.844, 11.582], [8.028, 3.094, 10.678], [9.354, 4.054, 10.356], [0.056, 8.493, 7.25], [9.87, 8.713, 5.797], [4.574, 0.766, 12.076], [1.043, 0.512, 12.163], [9.322, 7.512, 14.793], [2.199, 3.416, 11.819], [1.536, 1.929, 14.435], [0.266, 10.501, 16.566], [9.252, 5.818, 6.247], [8.962, 2.128, 6.732], [5.455, 6.776, 11.31], [7.905, 7.802, 14.131], [9.746, 4.379, 5.603], [3.961, 7.389, 8.96], [6.796, 8.162, 7.508], [7.65, 5.815, 6.652], [4.055, 0.388, 8.087], [0.745, 3.134, 7.509], [2.399, 10.059, 10.029], [5.284, 6.942, 22.148], [8.153, 9.627, 19.617], [5.538, 6.11, 13.63], [0.982, 6.202, 18.302], [5.283, 3.058, 23.621], [7.084, 7.778, 19.617], [3.533, 4.354, 23.251], [3.103, 3.665, 19.262], [1.784, 3.058, 23.624], [7.035, 9.605, 23.249], [10.534, 0.575, 21.863], [7.033, 3.104, 21.667], [7.173, 1.519, 14.139], [5.286, 8.31, 23.619], [5.283, 10.75, 23.673], [4.672, 2.464, 15.654], [3.532, 3.103, 21.666], [3.306, 6.136, 16.092], [3.534, 9.604, 23.249], [7.721, 10.128, 17.021], [7.031, 4.354, 23.251], [10.434, 2.697, 19.513], [3.03, 0.289, 16.192], [2.802, 5.199, 17.886], [3.534, 0.576, 21.859], [5.643, 1.626, 20.019], [8.782, 6.94, 22.149], [10.537, 8.355, 21.663], [10.469, 8.073, 18.122], [7.257, 4.839, 16.576], [10.534, 9.602, 23.25], [1.819, 2.002, 19.889], [3.535, 5.827, 21.862], [6.591, 7.376, 15.027], [7.227, 2.272, 17.869], [1.783, 6.94, 22.147], [1.979, 7.13, 19.835], [1.53, 7.044, 16.433], [4.85, 5.045, 15.331], [8.784, 8.309, 23.62], [8.783, 10.751, 23.678], [6.751, 0.463, 18.818], [2.582, 9.722, 18.878], [4.155, 7.609, 17.374], [10.535, 3.102, 21.669], [6.454, 3.547, 15.401], [10.041, 9.072, 19.723], [3.742, 8.148, 19.287], [8.034, 4.896, 19.064], [5.285, 1.691, 22.148], [3.535, 8.353, 21.664], [1.783, 5.5, 23.674], [5.283, 5.5, 23.676], [6.8, 3.383, 19.556], [1.784, 1.69, 22.151], [8.785, 3.059, 23.624], [7.525, 7.14, 17.729], [4.985, 4.134, 19.313], [8.78, 5.5, 23.677], [7.032, 5.826, 21.861], [8.957, 7.234, 20.124], [7.037, 8.355, 21.664], [1.783, 8.308, 23.618], [7.036, 0.578, 21.861], [1.785, 10.75, 23.676], [1.668, 0.642, 17.945], [10.533, 4.354, 23.253], [4.328, 1.945, 13.066], [5.28, 6.962, 20.08], [0.991, 4.437, 19.394], [8.786, 1.692, 22.152], [10.531, 5.826, 21.863], [3.158, 3.241, 14.112], [0.081, 2.561, 17.439], [9.782, 5.458, 17.17], [3.366, 9.399, 14.58], [1.997, 4.602, 15.218], [5.699, 9.155, 18.947], [0.084, 3.881, 15.671], [9.849, 3.603, 13.588], [9.697, 0.917, 13.987], [6.679, 4.461, 13.731], [10.488, 0.468, 19.112], [8.596, 2.083, 20.053], [9.011, 1.182, 16.734], [7.78, 9.409, 13.835], [5.285, 0.471, 17.369], [6.025, 8.778, 16.631], [7.724, 6.088, 10.92], [0.226, 3.983, 11.81], [3.876, 7.402, 14.508], [0.115, 8.53, 15.969]]}, "notes_on_the_results": {"known_limit": "Where our DFT code holds a lanthanide's 4f shell in the core, it uses pslibrary's PAW files with an added f projector. That projector was set by agreement with VASP, so a repeat in VASP isn't wholly independent. "}, "run_times": ["melt and quench of 2 cells with the learned potential PET-MAD, 64 runs (164 atoms): 1,989 to 6,169 s each on 4 vCPUs (AMD EPYC, Intel Xeon).", "r²SCAN relaxation in our DFT code, 128 runs (164 atoms): 141 to 1,187 s each on 16 vCPUs (AMD EPYC, Intel Xeon).", "HSE06 single point in our DFT code, 4 runs (164 atoms): 423 to 1,317 s each on 16 vCPUs (AMD EPYC, Intel Xeon)."]}